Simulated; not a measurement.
{"material": "Cd(0001) on TaN(10−10) (tungsten carbide structure)", "family": "metal films on conducting carbides and nitrides", "design": {"metal": "Cd(0001)", "substrate": "theta-TaN(10-10)"}, "interface": "Cd(0001) on TaN(10−10) (tungsten carbide structure)", "metal_structure": "hcp", "model": "A clean film on a clean face, at 0 K. It is strained to a common cell with at least six of its atoms to a layer, and never to a smaller one or a multiple of that, even where the two lattices match, so it usually meets the face at many different sites. The work of adhesion is the work to part them, or twice the metal's surface energy if that is less. The contact angle follows from it by the Young–Dupré equation.", "method": "r²SCAN+rVV10 with PAW at 450 eV, in the DFT code. The learned potential PET-MAD searched for the face's reconstruction and the film's placing, and DFT relaxed the lowest that it found, with the ceramic's lower half held and the film's outer layers rigid. There is no dipole correction. Each material's crystal and surface energy, and an insulator's band edges, were calculated once beforehand, and aren't among this design's timed runs.", "check_against_measurements": {"summary": "The work of adhesion was compared with published wetting, mostly read at second hand (Samsonov 1980, Xiao 1996, Nicholas 1998, Frage 2002, and others). Nearly all is of liquid drops, whose works were divided by 0.78, the median ratio of the liquids' measured tensions to the calculated surface energies. Only six pairs on these crystals were scored, too few for a verdict. Changes between Ag, Cu, Co and Ni on TiN were 0.89 J/m² off, against 1.68 for predicting none. The one change of substrate was 2.7 J/m² off, against a single doubtful angle for Co on ZrN, so the least change is supported only for a change of metal. On TiN and TiC, Ag, Cu, Co and Sn came out 0.5 to 1.2 J/m² too high. Pairs that reacted in the laboratory or were disputed were left out, though some are allowed here, such as Co on TiC. The angle was not scored, and the height is unchecked. Those six are all on the rock salt structure. Two that were found later, Cu on Mo₂C and Ag on Ti₂SnC, were missed by 0.1 and 0.2 J/m². The second was calculated to wet fully, so its value is just twice silver's surface energy. The other structures are unchecked, as are films of Sb, Bi and compounds.", "properties": {"work of adhesion": {"bar": "missed, with an error in a change of 1.30 J/m² where at most 0.45 was allowed, on 4 independent changes where 8 were needed", "least_change_taken_as_resolved": "1.5 J/m²"}}}, "work_of_adhesion_J_per_m2": 0.92, "work_to_part_J_per_m2": 0.95, "work_to_part_before_sides_relax_J_per_m2": 1.14, "work_to_part_by_PET_MAD_J_per_m2": 0.31, "given_back_as_sides_relax_J_per_m2": {"film": 0.13, "ceramic": 0.06}, "contact_angle_degrees": 0, "metal_surface_energy_J_per_m2": 0.46, "ceramic_surface_energy_mean_of_both_faces_J_per_m2": 2.44, "first_layer_above_highest_ceramic_atom_angstrom": 2.63, "first_layer_to_nearest_ceramic_atom": {"Cd–Ta": {"least_angstrom": 3.34, "mean_angstrom": 3.58, "film_atoms": 12, "film_atoms_near_the_least": 9, "near_means_within_angstrom": 0.35}, "Cd–N": {"least_angstrom": 2.4, "mean_angstrom": 2.86, "film_atoms": 12, "film_atoms_near_the_least": 6, "near_means_within_angstrom": 0.35}}, "in_the_top_angstrom_of_a_cell_of_the_bare_face": "1 N and 1 Ta", "area_angstrom2": 92.8, "film_principal_strains": [0.0335, -0.0195], "angle_as_laid_between_film_shortest_in_plane_bond_and_face_shortest_repeat_degrees": 18.7, "k_mesh": [3, 3, 1], "crystals": ["TaN is indexed in P-6m2, with a = 2.930 Å, c = 2.880 Å, as DFT relaxed it. It started from the Crystallography Open Database's entry 1538016, which PET-MAD relaxed first."], "structure_relaxed_by_PET_MAD": {"cell_angstrom": [[2.93, -8.64, 0.0], [8.789, 5.76, 0.0], [0.0, 0.0, 30.984]], "elements": ["Ta", "Ta", "Ta", "Ta", "Ta", "Ta", "Ta", "Ta", "Ta", "Ta", "Ta", "N", "N", "N", "N", "N", "N", "N", "N", "N", "N", "N", "Ta", "Ta", "Ta", "Ta", "Ta", "Ta", "Ta", "Ta", "Ta", "Ta", "Ta", "N", "N", "N", "N", "N", "N", "N", "N", "N", "N", "N", "Ta", "Ta", "Ta", "Ta", "Ta", "Ta", "Ta", "Ta", "Ta", "Ta", "Ta", "N", "N", "N", "N", "N", "N", "N", "N", "N", "N", "N", "Ta", "Ta", "Ta", "Ta", "Ta", "Ta", "Ta", "Ta", "Ta", "Ta", "Ta", "N", "N", "N", "N", "N", "N", "N", "N", "N", "N", "N", "Cd", "Cd", "Cd", "Cd", "Cd", "Cd", "Cd", "Cd", "Cd", "Cd", "Cd", "Cd", "Cd", "Cd", "Cd", "Cd", "Cd", "Cd", "Cd", "Cd", "Cd", "Cd", "Cd", "Cd", "Cd", "Cd", "Cd", "Cd", "Cd", "Cd", "Cd", "Cd", "Cd", "Cd", "Cd", "Cd", "Cd", "Cd", "Cd", "Cd", "Cd", "Cd", "Cd", "Cd", "Cd", "Cd", "Cd", "Cd"], "positions_angstrom": [[4.371, -7.217, 5.958], [10.231, -1.457, 5.958], [7.301, -4.337, 5.958], [4.371, -4.337, 5.958], [10.231, 1.423, 5.958], [7.301, -1.457, 5.958], [4.371, -1.457, 5.958], [1.441, -1.457, 5.958], [7.301, 4.303, 5.958], [7.301, 1.423, 5.958], [4.371, 1.423, 5.958], [5.835, -5.778, 5.5], [2.905, -5.778, 5.5], [8.764, -2.898, 5.5], [5.835, -2.898, 5.5], [2.905, -2.898, 5.5], [8.764, -0.018, 5.5], [5.835, -0.018, 5.5], [2.905, -0.018, 5.5], [8.764, 5.742, 5.5], [8.764, 2.862, 5.5], [5.835, 2.862, 5.5], [5.86, -5.761, 8.303], [2.93, -5.761, 8.303], [8.79, -2.881, 8.303], [5.86, -2.881, 8.303], [2.93, -2.881, 8.303], [8.79, -0.001, 8.303], [5.86, -0.001, 8.303], [2.93, -0.001, 8.303], [0.0, -0.001, 8.303], [8.79, 2.879, 8.303], [5.86, 2.879, 8.303], [4.395, -4.32, 9.175], [1.465, -4.32, 9.175], [7.325, -1.44, 9.175], [4.395, -1.44, 9.175], [1.465, -1.44, 9.175], [7.325, 1.44, 9.175], [4.395, 1.44, 9.175], [4.395, -7.2, 9.175], [10.254, -1.44, 9.175], [7.325, 4.32, 9.175], [7.325, -4.32, 9.175], [4.397, -5.762, 10.861], [10.256, -0.001, 10.856], [7.327, -2.881, 10.855], [4.397, -2.88, 10.856], [1.466, -2.879, 10.856], [7.327, 0.0, 10.856], [4.397, 0.001, 10.861], [1.466, 0.001, 10.862], [10.257, -2.882, 10.858], [7.327, 2.881, 10.859], [4.398, 2.879, 10.862], [5.863, -4.324, 11.698], [2.933, -4.324, 11.691], [8.792, -1.443, 11.69], [5.862, -1.44, 11.691], [2.932, -1.439, 11.697], [8.792, 1.44, 11.692], [5.863, 1.439, 11.702], [2.933, 1.438, 11.708], [2.932, -7.203, 11.701], [8.793, 4.317, 11.699], [8.792, -4.322, 11.699], [5.853, -5.76, 13.455], [2.925, -5.752, 13.451], [8.781, -2.872, 13.442], [5.856, -2.873, 13.44], [2.935, -2.884, 13.44], [8.79, 0.001, 13.441], [5.867, -0.007, 13.453], [2.938, -0.001, 13.458], [0.002, 0.002, 13.446], [8.802, 2.873, 13.447], [5.863, 2.877, 13.445], [4.396, -4.316, 14.104], [1.47, -4.324, 14.097], [7.324, -1.44, 14.099], [4.397, -1.446, 14.104], [1.472, -1.446, 14.106], [7.334, 1.438, 14.112], [4.404, 1.446, 14.12], [4.388, -7.208, 14.119], [10.247, -1.442, 14.108], [7.325, 4.319, 14.11], [7.322, -4.316, 14.108], [9.351, -1.434, 16.547], [10.292, -4.367, 16.58], [12.349, -2.077, 16.658], [14.221, 0.05, 17.397], [16.113, 2.087, 16.533], [11.2, -7.261, 16.588], [13.196, -5.08, 16.561], [15.091, -3.012, 17.388], [16.955, -0.901, 16.62], [14.147, -7.925, 17.269], [16.118, -5.811, 16.524], [18.085, -3.685, 17.199], [8.908, -3.117, 19.277], [9.867, -6.002, 19.495], [11.803, -3.832, 19.776], [13.754, -1.663, 19.962], [15.824, 0.503, 20.002], [10.868, -8.893, 19.887], [12.746, -6.681, 19.803], [14.752, -4.586, 19.951], [16.738, -2.396, 19.951], [10.808, -0.997, 19.919], [12.78, 1.23, 19.923], [17.732, -5.327, 19.877], [9.291, -1.499, 22.699], [10.268, -4.379, 22.699], [12.221, -2.219, 22.699], [14.174, -0.059, 22.699], [16.128, 2.101, 22.699], [11.245, -7.259, 22.699], [13.198, -5.099, 22.699], [15.151, -2.939, 22.699], [17.104, -0.779, 22.699], [14.174, -7.979, 22.699], [16.128, -5.819, 22.699], [18.081, -3.659, 22.699], [8.966, -3.179, 25.484], [9.942, -6.059, 25.484], [11.896, -3.899, 25.484], [13.849, -1.739, 25.484], [15.802, 0.421, 25.484], [10.919, -8.939, 25.484], [12.872, -6.779, 25.484], [14.826, -4.619, 25.484], [16.779, -2.459, 25.484], [10.919, -1.019, 25.484], [12.872, 1.141, 25.484], [17.755, -5.339, 25.484]]}, "structure_relaxed_by_DFT": {"cell_angstrom": [[2.93, -8.64, 0.0], [8.789, 5.76, 0.0], [0.0, 0.0, 30.984]], "elements": ["Ta", "Ta", "Ta", "Ta", "Ta", "Ta", "Ta", "Ta", "Ta", "Ta", "Ta", "N", "N", "N", "N", "N", "N", "N", "N", "N", "N", "N", "Ta", "Ta", "Ta", "Ta", "Ta", "Ta", "Ta", "Ta", "Ta", "Ta", "Ta", "N", "N", "N", "N", "N", "N", "N", "N", "N", "N", "N", "Ta", "Ta", "Ta", "Ta", "Ta", "Ta", "Ta", "Ta", "Ta", "Ta", "Ta", "N", "N", "N", "N", "N", "N", "N", "N", "N", "N", "N", "Ta", "Ta", "Ta", "Ta", "Ta", "Ta", "Ta", "Ta", "Ta", "Ta", "Ta", "N", "N", "N", "N", "N", "N", "N", "N", "N", "N", "N", "Cd", "Cd", "Cd", "Cd", "Cd", "Cd", "Cd", "Cd", "Cd", "Cd", "Cd", "Cd", "Cd", "Cd", "Cd", "Cd", "Cd", "Cd", "Cd", "Cd", "Cd", "Cd", "Cd", "Cd", "Cd", "Cd", "Cd", "Cd", "Cd", "Cd", "Cd", "Cd", "Cd", "Cd", "Cd", "Cd", "Cd", "Cd", "Cd", "Cd", "Cd", "Cd", "Cd", "Cd", "Cd", "Cd", "Cd", "Cd"], "positions_angstrom": [[4.371, -7.217, 5.958], [10.231, -1.457, 5.958], [7.301, -4.337, 5.958], [4.371, -4.337, 5.958], [10.231, 1.423, 5.958], [7.301, -1.457, 5.958], [4.371, -1.457, 5.958], [1.441, -1.457, 5.958], [7.301, 4.303, 5.958], [7.301, 1.423, 5.958], [4.371, 1.423, 5.958], [5.835, -5.778, 5.5], [2.905, -5.778, 5.5], [8.764, -2.898, 5.5], [5.835, -2.898, 5.5], [2.905, -2.898, 5.5], [8.764, -0.018, 5.5], [5.835, -0.018, 5.5], [2.905, -0.018, 5.5], [8.764, 5.742, 5.5], [8.764, 2.862, 5.5], [5.835, 2.862, 5.5], [5.86, -5.761, 8.303], [2.93, -5.761, 8.303], [8.79, -2.881, 8.303], [5.86, -2.881, 8.303], [2.93, -2.881, 8.303], [8.79, -0.001, 8.303], [5.86, -0.001, 8.303], [2.93, -0.001, 8.303], [0.0, -0.001, 8.303], [8.79, 2.879, 8.303], [5.86, 2.879, 8.303], [4.395, -4.32, 9.175], [1.465, -4.32, 9.175], [7.325, -1.44, 9.175], [4.395, -1.44, 9.175], [1.465, -1.44, 9.175], [7.325, 1.44, 9.175], [4.395, 1.44, 9.175], [4.395, -7.2, 9.175], [10.254, -1.44, 9.175], [7.325, 4.32, 9.175], [7.325, -4.32, 9.175], [4.398, -5.761, 10.868], [10.258, -0.001, 10.859], [7.324, -2.88, 10.857], [4.395, -2.88, 10.856], [1.467, -2.88, 10.858], [7.323, 0.001, 10.858], [4.393, 0.001, 10.867], [1.467, 0.0, 10.869], [10.257, -2.88, 10.862], [7.324, 2.88, 10.861], [4.394, 2.88, 10.868], [5.86, -4.321, 11.712], [2.934, -4.323, 11.702], [8.79, -1.44, 11.698], [5.857, -1.436, 11.7], [2.93, -1.438, 11.71], [8.79, 1.44, 11.698], [5.859, 1.443, 11.713], [2.93, 1.44, 11.726], [2.931, -7.203, 11.716], [8.791, 4.319, 11.712], [8.789, -4.319, 11.711], [5.852, -5.76, 13.449], [2.927, -5.754, 13.437], [8.782, -2.872, 13.413], [5.854, -2.871, 13.413], [2.934, -2.887, 13.414], [8.789, 0.001, 13.409], [5.864, -0.007, 13.432], [2.936, -0.003, 13.449], [0.001, 0.001, 13.432], [8.799, 2.87, 13.416], [5.864, 2.878, 13.427], [4.397, -4.311, 14.078], [1.472, -4.332, 14.05], [7.318, -1.432, 14.051], [4.396, -1.445, 14.071], [1.47, -1.462, 14.091], [7.344, 1.438, 14.079], [4.41, 1.456, 14.11], [4.383, -7.213, 14.107], [10.232, -1.442, 14.085], [7.324, 4.319, 14.09], [7.323, -4.299, 14.092], [9.392, -1.464, 16.484], [10.282, -4.381, 16.486], [12.332, -2.076, 16.686], [14.199, 0.031, 17.305], [16.127, 1.995, 16.45], [11.163, -7.248, 16.548], [13.192, -5.006, 16.483], [15.105, -3.008, 17.296], [16.948, -0.94, 16.573], [14.121, -7.892, 17.074], [16.112, -5.832, 16.54], [18.126, -3.757, 16.941], [8.9, -3.105, 19.259], [9.885, -5.994, 19.511], [11.81, -3.836, 19.717], [13.75, -1.658, 19.833], [15.8, 0.523, 19.892], [10.86, -8.877, 19.781], [12.774, -6.703, 19.69], [14.75, -4.574, 19.856], [16.735, -2.367, 19.802], [10.813, -0.981, 19.808], [12.782, 1.234, 19.777], [17.707, -5.282, 19.744], [9.291, -1.493, 22.596], [10.268, -4.373, 22.596], [12.221, -2.213, 22.596], [14.174, -0.053, 22.596], [16.128, 2.107, 22.596], [11.245, -7.253, 22.596], [13.198, -5.093, 22.596], [15.151, -2.933, 22.596], [17.104, -0.773, 22.596], [14.174, -7.973, 22.596], [16.128, -5.813, 22.596], [18.081, -3.653, 22.596], [8.966, -3.173, 25.381], [9.942, -6.053, 25.381], [11.896, -3.893, 25.381], [13.849, -1.733, 25.381], [15.802, 0.427, 25.381], [10.919, -8.933, 25.381], [12.872, -6.773, 25.381], [14.826, -4.613, 25.381], [16.779, -2.453, 25.381], [10.919, -1.013, 25.381], [12.872, 1.147, 25.381], [17.755, -5.333, 25.381]]}, "work_of_adhesion_is_capped": "The calculated work to part is larger than the metal's own work of cohesion, so the work of adhesion is the latter. The work to part is the interface's, and a margin of under about 0.1 J/m² doesn't settle which would break first.", "run_times": ["search of a film's placings with PET-MAD (136 atoms): 72 s on 16 vCPUs (Intel Xeon).", "r²SCAN+rVV10 relaxation of a slab, 5 runs (48 to 136 atoms): 40 to 504 s each on 16 vCPUs (AMD EPYC)."]}